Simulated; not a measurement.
{"formula": "CaMnNiP2", "space_group": "I-4m2", "property": "magnetic moments under pressure", "method": {"name": "r²SCAN, from cells of slightly less and more volume with the shape and atoms relaxed, at 0 K", "program": "dft", "known_error": "In our tests of r²SCAN on three strongly magnetic metals, the net moment's fall with pressure was within 12% of the measured one in two of them, but three times too small in YFe₂, and in 29 crystals whose d ln m/d ln V was 1 or more, another meta-GGA found no magnetic order in half, and typically differed by a factor of two in the rest."}, "notes": ["The remaining notes are on the crystal's structure and ground state.", "r²SCAN can give a metal moments that are too large, or that the real one lacks, and can choose the wrong order."], "values": {"log_moment_slope_with_log_volume": 0.6, "hydrostatic_bulk_modulus_GPa": 80.6}, "structure": {"cell": {"a": 3.92, "c": 9.918}, "sites": [["Ca", "2a", 0, 0, 0], ["Mn", "2c", 0, 0.5, 0.25], ["Ni", "2d", 0, 0.5, 0.75], ["P", "4e", 0, 0, 0.3764]], "relaxed_in": "r²SCAN", "starting_structure": "a calculated one from the Alexandria database"}, "ground_state": {"method": "r²SCAN", "program": "dft", "energy_above_hull_meV_per_atom": 87, "magnetic_order": "ferromagnetic"}, "notes_on_the_results": {"notes": ["With 2% less and more volume (steps of 0.02 in ln V), and the shape and atoms relaxed, in the same magnetic order, the pressure changes by +1.76 and −1.47 GPa, which is a bulk modulus of 80.6 GPa. Each 1% of volume changes a by 0.23% and c by 0.53%.", "The integral of the spin density's size, which is 0.81 μB per atom, changes by −1.39% when squeezed and by +1.00% when stretched, so d ln m/d ln V is 0.60. The net moment changes by −0.035 and +0.012 μB per formula unit."]}, "run_times": {"this_property": ["r²SCAN relaxation in a fixed cell, 7 runs (5 atoms, 1,125 k-points, spin-polarised): from 11 s (3 steps) to 16 s (4 steps) on 16 vCPUs (AMD EPYC), summing to 1.7 min."]}}